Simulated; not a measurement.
{"reaction": "SiCl3(NEt2) → SiCl3(NHEt) + C2H4", "what": "Loss of an alkene from NEt2 in trichloro(diethylamino)silane, in the gas", "ligands": {"NEt2": "diethylamido", "NHEt": "ethylamido"}, "about": "Each species is calculated as one uncharged molecule in vacuum, in its lowest form found, whatever its form in a real solid, liquid or vapour. Molecules are chosen to fill series, and some have never been made.", "series": ["Loss of an alkene from NEt2 in MCl3(NEt2), in the gas", "Loss of an alkene from X in SiCl3X, in the gas", "Loss of an alkene from NEt2 in Si(NEt2)Z3, in the gas"], "method": {"program": "The DFT code, in Gaussian basis sets, with all electrons and scalar relativity (X2C).", "structures": "Shapes, conformers and spins were searched with the learned potential OrbMol-v2. The lowest few of each spin were then relaxed in PBE0-D3(BJ), which also gave the harmonic vibrations. That used x2c-TZVPPall on C and H, and the energies' basis on other atoms.", "energies": "Single points on those structures, each with a search for lower electronic states, in x2c-TZVPPall (quadruple zeta from K on) with added diffuse functions, and with no counterpoise correction. Open shells are unrestricted, and so is a singlet where that lowers it. Each species has the spin that is lowest in ωB97M-V, which is the main method. ωB97M(2) is a double hybrid.", "CCSD(T)": "On restricted Hartree–Fock orbitals, in x2c-TZVPPall, plus MP2's change on going to x2c-QZVPPall with added diffuse functions. Hf to Hg instead have cc-pwCVTZ-PP and cc-pwCVQZ-PP, with core potentials. The valence is correlated, with any shells just under it, and the rest is frozen. It isn't extrapolated to a complete basis.", "thermal_terms": "An ideal gas at 1 bar, of rigid rotors with PBE0-D3(BJ)'s unscaled harmonic vibrations. The entropy of modes under about 100 cm⁻¹ is damped by Grimme's formula. Only one conformer counts, so entropies and free energies of floppy molecules are rough. All the methods share these terms, and the spin–orbit shift.", "charges_and_bond_orders": "Intrinsic charges and spin populations come from the DFT code's own form of intrinsic atomic orbitals, and bond orders are Wiberg–Mayer indices in similar orbitals.", "spin_orbit_coupling": "Only degenerate radicals' first-order lowering is counted, from their PBE0 orbitals, or for a free atom from the DFT code's built-in PBE atom."}, "check_against_measurements": "This kind of step is unchecked, as the check had no such case. On 16 measured enthalpies of reductive elimination (of H2, CH4, SiH4 or a halogen, mostly from groups 13 and 14), ωB97M-V is off by a mean of 11 kJ/mol (3.7%), and passes the marks that were set beforehand.", "check_of_the_search": "Of 139 random reactions that were searched again, with 2.5 times the effort and other random starts, 0 of 263 species and 2 of 32 saddles came out over 4 kJ/mol lower. The largest fall in a barrier was 41 kJ/mol (13%). The reaction enthalpies moved by a mean of 0.1 kJ/mol (0.04%). That leaves out 1 whose repeat hadn't ended.", "products_less_reactants": {"enthalpy_at_298_K_kJ_per_mol": {"ωB97M-V": 75.3, "PBE0-D3(BJ)": 87.8, "r²SCAN-D4": 77.8, "ωB97M(2)": 77.7, "CCSD(T)": 72.4}, "agreement": "The 5 values agree on its sign. They span 15 kJ/mol, or 20% of ωB97M-V's.", "its_parts_kJ_per_mol": {"ωB97M-V electronic energy": 86.6, "spin–orbit shift": 0.0, "PBE0-D3(BJ) zero-point energy": -15.0, "heating to 298 K": 3.7}, "PBE0-D3(BJ)_entropy_at_298_K_J_per_mol_K": 172, "ωB97M-V_Gibbs_energy_at_1_bar_kJ_per_mol": {"298 K": 24, "500 K": -12, "700 K": -48}, "D3(BJ)_dispersion's_part_of_PBE0's_value_kJ_per_mol": 16.0}, "barrier": {"path": "One step, in the reactant's spin, in which a hydrogen moves from the alkyl group's second carbon to the ligand's donor atom, whose bond to that group breaks. No other mechanism was searched, and one may be faster.", "search": "It's the lowest found in 24 tries with the learned potential OrbMol-v2, refined in PBE0-D3(BJ). Only the potential's own saddle, which lies close by, was followed downhill to both sides.", "check_against_measurements": "This kind of step is unchecked, as the check had no such case. A check on 9 measured activation energies (of β-hydride elimination from alkyls of B, Al and Ga, and of the decay of SiH4, Si2H6 and GeH4) missed its marks, as only 5 gave a saddle in PBE0. With ωB97M-V added for such saddles, 9 of the same cases give one, and ωB97M-V is off by a mean of 10 kJ/mol (6.3%), and most on Si2H6, whose saddle lies under its products. Its changes between like molecules are 83% off, and too few are clear for a verdict.", "from_the_separate_reactants_to_the_saddle_without_tunnelling": {"enthalpy_at_298_K_kJ_per_mol": {"ωB97M-V": 307.3, "PBE0-D3(BJ)": 298.0, "r²SCAN-D4": 279.6, "ωB97M(2)": 308.5, "CCSD(T)": 306.6}, "agreement": "The 5 values agree on its sign. They span 29 kJ/mol, or 9% of ωB97M-V's.", "its_parts_kJ_per_mol": {"ωB97M-V electronic energy": 329.9, "spin–orbit shift": 0.0, "PBE0-D3(BJ) zero-point energy": -23.1, "heating to 298 K": 0.5}, "PBE0-D3(BJ)_entropy_at_298_K_J_per_mol_K": 3, "ωB97M-V_Gibbs_energy_at_1_bar_kJ_per_mol": {"298 K": 306, "500 K": 305, "700 K": 304}, "D3(BJ)_dispersion's_part_of_PBE0's_value_kJ_per_mol": -1.3}, "saddle_in_PBE0-D3(BJ)": {"imaginary_wavenumber_cm⁻¹": 2086, "breaking": [{"bond": "C–H", "length_Å": 1.401, "order": 0.4}, {"bond": "N–C", "length_Å": 2.004, "order": 0.48}], "forming": [{"bond": "N–H", "length_Å": 1.348, "order": 0.38}], "moving_hydrogen's_intrinsic_charge_e": 0.31, "centre's_intrinsic_charge_e": 1.21, "atoms_Å": "Si 0.000 0.000 0.000; Cl 0.990 -1.664 -0.652; Cl -1.508 0.419 -1.307; Cl -0.887 -0.462 1.786; C 0.402 3.619 -0.908; C 0.097 3.133 0.378; N 0.995 1.368 0.073; C 2.340 1.353 0.624; C 2.416 1.045 2.107; H -0.396 3.680 -1.637; H 1.211 4.331 -1.013; H 0.890 2.306 -0.889; H 0.699 3.398 1.240; H -0.894 2.764 0.616; H 2.777 2.342 0.426; H 2.954 0.636 0.070; H 3.443 1.144 2.462; H 1.788 1.726 2.686; H 2.083 0.028 2.319"}}, "rates": {"method": "Transition-state theory for this one path, with no tunnelling or recrossing. It's capped where the step or its reverse would outrun the collisions of hard spheres 5 Å across. It's the forward rate alone, in the high-pressure limit, so a small molecule at a reactor's pressure can be far slower, and a surface far faster. The rates aren't checked against measurements, and an error of 10 kJ/mol changes one 8-fold at 300 °C. The methods share their entropies, whose error can be tenfold too, and isn't in the spread.", "200 °C": {"log10_of_the_rate_per_s": {"ωB97M-V": -20.7, "PBE0-D3(BJ)": -19.7, "r²SCAN-D4": -17.7, "ωB97M(2)": -20.9, "CCSD(T)": -20.7}, "spread_across_methods_in_powers_of_ten": 3.2, "in_ωB97M-V": {"set_by": "the saddle", "ΔH_kJ_per_mol": 308, "log10_of_the_prefactor_of_exp(−ΔH/RT)_per_s": 13.3}}, "300 °C": {"log10_of_the_rate_per_s": {"ωB97M-V": -14.7, "PBE0-D3(BJ)": -13.8, "r²SCAN-D4": -12.2, "ωB97M(2)": -14.8, "CCSD(T)": -14.6}, "spread_across_methods_in_powers_of_ten": 2.6, "in_ωB97M-V": {"set_by": "the saddle", "ΔH_kJ_per_mol": 309, "log10_of_the_prefactor_of_exp(−ΔH/RT)_per_s": 13.4}}, "400 °C": {"log10_of_the_rate_per_s": {"ωB97M-V": -10.4, "PBE0-D3(BJ)": -9.7, "r²SCAN-D4": -8.3, "ωB97M(2)": -10.5, "CCSD(T)": -10.4}, "spread_across_methods_in_powers_of_ten": 2.2, "in_ωB97M-V": {"set_by": "the saddle", "ΔH_kJ_per_mol": 309, "log10_of_the_prefactor_of_exp(−ΔH/RT)_per_s": 13.6}}}, "species": [{"species": "SiCl3(NEt2)", "name": "trichloro(diethylamino)silane", "formula": "C4H10Cl3NSi", "spin": "singlet", "starts_relaxed": {"by the learned potential": 32, "by DFT, until clearly higher": 2}, "in_PBE0-D3(BJ)": {"bonds_to_the_centre": [{"ligand": "Cl", "count": 2, "distances_Å": {"Si–Cl": 2.049}, "bond_order": 0.85, "relaxed_force_constant_N_per_m": 269, "ligand's_intrinsic_charge_e": -0.33}, {"ligand": "Cl", "count": 1, "distances_Å": {"Si–Cl": 2.034}, "bond_order": 0.89, "relaxed_force_constant_N_per_m": 291, "ligand's_intrinsic_charge_e": -0.3}, {"ligand": "NEt2", "count": 1, "distances_Å": {"Si–N": 1.681}, "bond_order": 0.9, "relaxed_force_constant_N_per_m": 488, "ligand's_intrinsic_charge_e": -0.29}], "angles_degrees": {"Cl–Si–Cl": [105, 108, 110], "Cl–Si–N": [110, 111, 114]}, "centre's_charge_e": {"intrinsic": 1.22, "Bader": 3.01}, "dipole_moment_D": 2.83, "highest_filled_level_eV": -7.08, "orbital_gap_eV": 6.76, "zero_point_energy_kJ_per_mol": 382.6, "entropy_at_298_K_J_per_mol_K": 466, "strongest_harmonic_infrared_bands_[cm⁻¹,km/mol]": [[581, 181], [615, 173], [1066, 99], [1207, 95], [3129, 78]], "atoms_Å": "Si 0.000 0.000 0.000; Cl 0.801 -0.677 -1.761; Cl -1.982 0.336 -0.316; Cl 0.229 -1.535 1.326; C 0.540 3.327 -0.978; C 0.205 2.740 0.382; N 0.730 1.397 0.584; C 2.118 1.319 1.030; C 2.268 1.530 2.525; H 0.178 4.354 -1.054; H 1.617 3.335 -1.154; H 0.075 2.743 -1.774; H 0.604 3.376 1.177; H -0.876 2.722 0.522; H 2.714 2.052 0.476; H 2.527 0.342 0.759; H 3.321 1.497 2.812; H 1.868 2.497 2.833; H 1.735 0.753 3.073"}}, {"species": "SiCl3(NHEt)", "name": "trichloro(ethylamino)silane", "formula": "C2H6Cl3NSi", "spin": "singlet", "starts_relaxed": {"by the learned potential": 24, "by DFT, until clearly higher": 3}, "in_PBE0-D3(BJ)": {"bonds_to_the_centre": [{"ligand": "Cl", "count": 2, "distances_Å": {"Si–Cl": 2.033}, "bond_order": 0.9, "relaxed_force_constant_N_per_m": 295, "ligand's_intrinsic_charge_e": -0.3}, {"ligand": "Cl", "count": 1, "distances_Å": {"Si–Cl": 2.045}, "bond_order": 0.86, "relaxed_force_constant_N_per_m": 271, "ligand's_intrinsic_charge_e": -0.32}, {"ligand": "NHEt", "count": 1, "distances_Å": {"Si–N": 1.676}, "bond_order": 0.91, "relaxed_force_constant_N_per_m": 492, "ligand's_intrinsic_charge_e": -0.3}], "angles_degrees": {"Cl–Si–Cl": [105, 109, 110], "Cl–Si–N": [108, 111, 113]}, "centre's_charge_e": {"intrinsic": 1.24, "Bader": 3.02}, "dipole_moment_D": 2.7, "highest_filled_level_eV": -7.61, "orbital_gap_eV": 7.2, "zero_point_energy_kJ_per_mol": 233.4, "entropy_at_298_K_J_per_mol_K": 420, "strongest_harmonic_infrared_bands_[cm⁻¹,km/mol]": [[586, 200], [615, 178], [1165, 136], [1435, 82], [3043, 50]], "atoms_Å": "Si 0.000 0.000 0.000; Cl -1.738 -0.931 -0.492; Cl 0.767 0.962 -1.626; Cl -0.396 1.473 1.362; C 2.508 -0.996 2.575; C 2.399 -0.913 1.064; N 1.056 -1.168 0.574; H 3.532 -0.803 2.900; H 1.850 -0.266 3.050; H 2.225 -1.989 2.931; H 2.699 0.082 0.724; H 3.095 -1.614 0.594; H 0.692 -2.088 0.764"}}, {"species": "C2H4", "name": "ethylene", "formula": "C2H4", "smiles": "C=C", "spin": "singlet"}], "run_times": ["search over shapes, conformers and spins, with the learned potential OrbMol-v2, 3 runs (6 to 19 atoms): 14 to 161 s each on 4 vCPUs (AMD EPYC).", "PBE0-D3(BJ) relaxations and vibrations, in the DFT code, 2 runs (13 to 19 atoms): 173 to 264 s each on 8 vCPUs (AMD EPYC).", "single points in four functionals, with PBE0's charges and bond orders, in the DFT code, 3 runs (13 to 19 atoms): 73 to 164 s each on 8 vCPUs (AMD EPYC).", "PBE0-D3(BJ) relaxations and vibrations, in the DFT code (6 atoms): 10 s on 4 vCPUs (AMD EPYC).", "single points in four functionals, with PBE0's charges and bond orders, in the DFT code (6 atoms): 17 s on 4 vCPUs (AMD EPYC).", "CCSD(T) in a triple-zeta basis, and MP2 in a quadruple-zeta one, in the DFT code, 2 runs (19 atoms): 299 to 351 s each on 32 vCPUs (AMD EPYC).", "CCSD(T) in a triple-zeta basis, and MP2 in a quadruple-zeta one, in the DFT code (13 atoms): 116 s on 16 vCPUs (AMD EPYC).", "CCSD(T) in a triple-zeta basis, and MP2 in a quadruple-zeta one, in the DFT code (6 atoms): 5 s on 4 vCPUs (AMD EPYC).", "search for the saddle point, with the learned potential OrbMol-v2 (19 atoms): 378 s on 4 vCPUs (AMD EPYC).", "PBE0-D3(BJ) saddle search and vibrations, in the DFT code (19 atoms): 172 s on 8 vCPUs (AMD EPYC)."]}